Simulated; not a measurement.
{"formula": "FeIr6Ga5", "space_group": "Immm", "property": "relaxed structure and formation energy", "method": {"name": "r²SCAN", "program": "our DFT code", "known_error": "On magnetic metals in our tests, it missed measured formation enthalpies by 0.08 eV per atom and volumes by 2% on average. Its competing phases and elements may have used any of our builds. Put on one zero, their energies agreed within 0.13 meV per atom in nine of ten, but about one magnetic run in fifty ended in another state."}, "notes": ["A learned potential took the relaxation's first steps, and DFT finished it. No distortion of lower symmetry was looked for, except any that an order of spins or orbitals brings, so the crystal may be unstable against one.", "The values with spin–orbit coupling rest on a further run, with no atom moved and the spins started along c. All the others leave it out. In our tests on six compounds, our DFT code and VASP differed by 0.01 eV per atom on average in the coupling's effect on the formation energy.", "The hull is built from a list of measured and predicted phases of these elements, in the same method. Most of those were relaxed by a learned potential and then loosely by DFT, which in a few left the potential's cell as it was.", "In our tests the cohesive energies of 22 transition metals missed by 0.4 eV per atom on average, and a compound carries its elements' errors in proportion.", "The states at the Fermi level are averaged over about 0.1 eV.", "A label such as Ir1 counts that element's sites, in the structure's order.", "The formation energy is relative to ferromagnetic bcc Fe, fcc Ir and α-Ga.", "Our list of phases has no other structure of this formula, so none was compared.", "r²SCAN puts the magnetic metals Cr, Fe and Co too low in energy beside many of their compounds, so one that has been made can seem unstable, most of all where that element is among its competing phases. In our tests, the formation energies of CoSb, Co₂P, Zr₂Co, HfCo₂, FeGe, FeSi and Cr₃Si lay about 0.1 to 0.2 eV per atom above measured ones, but those of Pt's alloys with Cr or Fe (CrPt₃, FePt, FePt₃ and Fe₃Pt) lay about as far below.", "r²SCAN can give a metal moments that are too large, or that the real one lacks, and can choose the wrong order."], "values": {"formation_energy_eV_per_atom": -0.404, "energy_above_hull_meV_per_atom": 7, "cohesive_energy_eV_per_atom": 5.54, "band_gap_eV": 0.0, "states_at_fermi_level_per_eV_per_atom": 0.38, "unenhanced_sommerfeld_coefficient_mJ_per_K2_per_mol_of_atoms": 0.89, "density_g_per_cm3": 15.65, "volume_Å3_per_atom": 13.77, "magnetic_order": "ferromagnetic", "kind_of_order_is_decided_in_this_method": true, "net_moment_μB_per_formula_unit": 4.48, "formation_energy_with_spin_orbit_eV_per_atom": -0.38, "band_gap_with_spin_orbit_eV": 0.0, "dimensions_of_bonding": 3, "is_polar": false, "nearest_neighbours_Å": {"Ir–Ga": 2.59, "Fe–Ir": 2.62}, "neighbours": {"Fe": "8 Ir (4 at 2.62 and 4 at 2.63 Å) and 6 Ga (4 at 2.99 and 2 at 3.01 Å)", "Ir1": "6 Ga (2 at 2.59 and 4 at 2.61 Å), 2 Fe at 2.62 Å and 6 Ir (1 at 2.99, 4 at 3.03 and 1 at 3.04 Å)", "Ir2": "7 Ga at 2.60 to 2.64 Å, 1 Fe at 2.63 Å and 6 Ir (1 at 3.00, 2 at 3.01 and 3 at 3.03 Å)", "Ga1": "8 Ir (4 at 2.61 and 4 at 2.62 Å), 2 Fe at 3.01 Å and 4 Ga at 3.03 Å", "Ga2": "8 Ir (2 at 2.60 and 6 at 2.61 Å) and 6 Ga (2 at 3.01, 2 at 3.03 and 2 at 3.05 Å)", "Ga3": "8 Ir (2 at 2.59, 4 at 2.62 and 2 at 2.64 Å), 2 Fe at 2.99 Å and 4 Ga (2 at 3.01 and 2 at 3.05 Å)"}, "lowest_mixture_of_other_formulas": [{"formula": "IrGa", "space_group": "C2/m", "share_of_atoms": 0.667, "formation_energy_eV_per_atom": -0.441, "structure_is_by_analogy": true}, {"formula": "Ir2FeGa", "space_group": "Fm-3m", "share_of_atoms": 0.333, "formation_energy_eV_per_atom": -0.35, "structure_is_from": "the Materials Project"}], "energy_above_that_mixture_meV_per_atom": 7}, "structure": {"cell": {"a": 4.275, "b": 6.027, "c": 12.827}, "sites": [["Fe", "2a", 0, 0, 0], ["Ir", "4h", 0, 0.2478, 0.5], ["Ir", "8l", 0, 0.2514, 0.1676], ["Ga", "2d", 0.5, 0, 0.5], ["Ga", "4i", 0, 0, 0.3327], ["Ga", "4j", 0.5, 0, 0.1634]], "relaxed_in": "r²SCAN", "before_relaxation": {"source": "a calculated one from the Alexandria database", "space_group": "Immm", "cell": {"a": 4.311, "b": 6.083, "c": 12.976}, "sites": [["Fe", "2a", 0, 0, 0], ["Ir", "4h", 0, 0.2473, 0.5], ["Ir", "8l", 0, 0.2513, 0.1676], ["Ga", "2d", 0.5, 0, 0.5], ["Ga", "4i", 0, 0, 0.3326], ["Ga", "4j", 0.5, 0, 0.1627]]}}, "notes_on_the_results": {"notes": ["The IrGa in the mixture lies 11 meV per atom below a measured form, which is in space group Pm-3m (COD 1523837).", "The relaxed crystal is itself among the listed phases, one from Alexandria."]}, "run_times": {"relaxation_and_ground_state": ["The learned potential PET-OMat, first guess at the structure, which DFT may not use (12 atoms): 6 s on 4 vCPUs (AMD EPYC).", "Our DFT code, r²SCAN single point, 3 runs (12 atoms): from 14 s (72 k-points, spin-polarised) to 23 s (243 k-points, spin-polarised, light settings) on 4 vCPUs (AMD EPYC), summing to 51 s.", "Our DFT code, r²SCAN single point, 13 runs (spin-polarised): from 10 s (12 atoms, 432 k-points, light settings) to 88 s (48 atoms, 128 k-points) on 16 vCPUs (AMD EPYC), summing to 6.2 min.", "Our DFT code, r²SCAN relaxation, 5 runs (spin-polarised): from 18 s (12 atoms, 240 k-points, 5 steps) to 2.5 min (48 atoms, 128 k-points, 4 steps) on 16 vCPUs (AMD EPYC), summing to 4.4 min.", "Our DFT code, r²SCAN single point with band energies (12 atoms, 512 k-points, bands at 220 k-points, spin-polarised): 39 s on 16 vCPUs (AMD EPYC).", "Our DFT code, r²SCAN single point with density of states (12 atoms, 135 k-points, 1,080-point k-mesh for the density of states, spin-polarised): 21 s on 16 vCPUs (AMD EPYC).", "Our DFT code, r²SCAN+SOC single point with density of states (12 atoms, 135 k-points, 1,080-point k-mesh for the density of states): 60 s on 16 vCPUs (AMD EPYC).", "Together these used 3.4 vCPU-hours."]}}